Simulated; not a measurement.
{"formula": "CuSbAs2", "space_group": "I-42d", "property": "pair of antisites", "of": {"defect": "As and Sb on each other's sites", "charge": 0}, "method": {"name": "r²SCAN+rVV10 supercell, relaxed in a fixed cell", "program": "dft", "known_error": "It wasn't checked against measurement; in our tests larger cells changed it by up to 0.52 eV, and may change it by more where the two atoms aren't neighbours or leave their sites."}, "notes": ["Two nearby atoms of unlike elements, from among As, Cu and Sb, were exchanged in a supercell of 48 atoms that repeats every 10.8 Å, and all atoms were relaxed in the fixed cell.", "The values leave out spin–orbit coupling."], "values": {"energy_to_exchange_two_nearby_atoms_eV": 0.26}, "structure": {"cell": {"a": 5.745, "c": 11.568}, "sites": [["Cu", "4a", 0, 0, 0], ["Sb", "4b", 0, 0, 0.5], ["As", "8d", 0.2059, 0.25, 0.125]], "relaxed_in": "r²SCAN+rVV10", "starting_structure": "a calculated one from the Alexandria database"}, "ground_state": {"method": "r²SCAN+rVV10", "program": "dft", "energy_above_hull_meV_per_atom": 67, "magnetic_order": "none"}, "notes_on_the_results": {"notes": ["The cheapest pair is As–Sb (2.65 Å), whose exchange takes 0.26 eV.", "The mean distance to the atoms that were nearest to each site goes from 2.36 to 2.51 Å with Sb on As's site (2 Cu) and from 2.65 to 2.54 Å with As on Sb's site (1 Sb and 3 As, which end at 2.50 to 2.66 Å).", "A learned potential (PET-OMat) gave DFT its first guesses, and found no other low minimum by pushing the atoms around this pair, leaving aside any in which it goes back. Also relaxed: As–Cu (2.36 Å), 1.15 eV higher; Cu–Sb (4.08 Å), 1.30 eV higher; Cu–Sb (4.06 Å), 1.34 eV higher. That comparison is only on the relaxation's coarser k-points."]}, "run_times": {"this_property": ["The learned potential PET-OMat, relaxations of a supercell with an antisite pair (48 atoms, 4 defect positions): 27 s on 16 vCPUs (AMD EPYC).", "r²SCAN+rVV10 relaxation in a fixed cell, 5 runs (48 atoms, 3×3×3 k-mesh): from 75 s (4 steps) to 2.5 min (5 steps) on 16 vCPUs (AMD EPYC), summing to 9.7 min.", "r²SCAN+rVV10 single point, 10 runs: from 36 s (8 atoms, 840 k-points) to 2.7 min (48 atoms, 140 k-points) on 16 vCPUs (AMD EPYC), summing to 21 min.", "r²SCAN+rVV10 single point (8 atoms, 162 k-points): 29 s on 4 vCPUs (AMD EPYC).", "Together these used 8.4 vCPU-hours.", "Its runs, timed or not, include those on the perfect crystal."]}}